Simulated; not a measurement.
{"formula": "Mn2VO4", "space_group": "P1", "property": "band gap", "method": {"name": "HSE06, without phonons or spin–orbit coupling", "program": "dft", "known_error": "In our tests on 44 magnetic insulators of 3d metals, HSE06 missed the measured gap, mostly an edge of absorption, by 0.7 eV on average, and was usually too wide."}, "notes": ["HSE06 can hold up moments and open a false gap in a compound that is really a metal, as many with one d electron or a mixed valence are.", "Coordinates of k are in the reciprocal axes of the conventional cell.", "The remaining notes are on the crystal's structure and ground state.", "r²SCAN+U can choose the wrong magnetic order, or give one to a crystal that really has none."], "caution": "The crystal's structure or ground state is in some doubt; see the notes after the results.", "values": {"band_gap_eV": 1.22, "gap_type": "direct", "valence_top_at": "zone-boundary point k = (0.5, −0.5, 0)", "conduction_bottom_at": "zone-boundary point k = (0.5, −0.5, 0)", "least_direct_gap_eV": 1.22, "sizes_of_the_largest_moments_within_atomic_spheres_μB": {"Mn": 4.16, "V": 1.51}}, "structure": {"cell": {"a": 6.101, "b": 6.11, "c": 17.065, "alpha": 89.96, "beta": 90.37, "gamma": 90.8}, "sites": [["Mn", "1a", 0, 0, 0], ["Mn", "1a", 0.0078, 0.2458, 0.1889], ["Mn", "1a", 0.2443, 0.7531, 0.624], ["Mn", "1a", 0.2481, 0.2502, 0.3734], ["Mn", "1a", 0.2459, 0.2543, 0.874], ["Mn", "1a", 0.4909, 0.258, 0.0651], ["Mn", "1a", 0.5016, 0.7436, 0.4334], ["Mn", "1a", 0.5014, 0.4964, 0.25], ["Mn", "1a", 0.5049, 0.7418, 0.9382], ["Mn", "1a", 0.4991, 0.5028, 0.749], ["Mn", "1a", 0.7455, 0.7545, 0.622], ["Mn", "1a", 0.7448, 0.7488, 0.1253], ["Mn", "1a", 0.9865, 0.7534, 0.3161], ["Mn", "1a", 0.9975, 0.0039, 0.5011], ["Mn", "1a", 0.9945, 0.7616, 0.8116], ["Mn", "1a", 0.9979, 0.2409, 0.6858], ["V", "1a", 0.2398, 0.7536, 0.1281], ["V", "1a", 0.4991, 0.9986, 0.2496], ["V", "1a", 0.4901, 0.258, 0.5631], ["V", "1a", 0.5017, 0.005, 0.7532], ["V", "1a", 0.7404, 0.2436, 0.3763], ["V", "1a", 0.75, 0.2558, 0.8765], ["V", "1a", 0.9952, 0.5147, 0.5003], ["V", "1a", 1.0008, 0.5013, 1.0015], ["O", "1a", 0.0163, 0.5154, 0.1168], ["O", "1a", 0.0225, 0.9627, 0.122], ["O", "1a", 0.2095, 0.2769, 0.9969], ["O", "1a", 0.2196, 0.7303, 0.4968], ["O", "1a", 0.237, 0.7307, 0.0095], ["O", "1a", 0.2293, 0.2556, 0.5031], ["O", "1a", 0.2486, 0.7652, 0.2423], ["O", "1a", 0.2745, 0.7678, 0.7473], ["O", "1a", 0.2944, 0.2488, 0.2514], ["O", "1a", 0.2869, 0.2199, 0.7502], ["O", "1a", 0.472, 0.5317, 0.1349], ["O", "1a", 0.4796, 0.9787, 0.1322], ["O", "1a", 0.4916, 0.5048, 0.6201], ["O", "1a", 0.4999, 0.013, 0.6233], ["O", "1a", 0.5092, 0.0195, 0.3668], ["O", "1a", 0.5175, 0.0148, 0.8667], ["O", "1a", 0.5232, 0.4602, 0.8722], ["O", "1a", 0.5192, 0.4724, 0.3645], ["O", "1a", 0.7038, 0.7499, 0.2499], ["O", "1a", 0.7122, 0.7841, 0.7422], ["O", "1a", 0.7427, 0.2337, 0.2572], ["O", "1a", 0.7359, 0.2666, 0.4995], ["O", "1a", 0.7341, 0.2382, 0.7594], ["O", "1a", 0.7627, 0.2698, 0.993], ["O", "1a", 0.7859, 0.7482, 0.4987], ["O", "1a", 0.7896, 0.7239, 0.0027], ["O", "1a", 0.9781, 0.0296, 0.3884], ["O", "1a", 0.9711, 0.0423, 0.878], ["O", "1a", 0.9834, 0.4775, 0.3902], ["O", "1a", 0.9798, 0.4882, 0.8826], ["O", "1a", 0.9888, 0.5025, 0.6091], ["O", "1a", 0.9987, 0.9828, 0.6125]], "relaxed_in": "r²SCAN+U (U = 1.7 eV on Mn and 1 eV on V)", "starting_structure": "a calculated one from the Materials Project"}, "ground_state": {"method": "r²SCAN+U", "program": "dft", "energy_above_hull_meV_per_atom": 29, "band_gap_eV": 0.28, "magnetic_order": "ferrimagnetic"}, "notes_on_the_results": {"notes": ["Both edges belong to the majority spin.", "The remaining notes are on the crystal's structure and ground state.", "Another structure of this formula, one built by analogy in space group C2/c, lies 20 meV per atom below the crystal."]}, "run_times": {"this_property": ["HSE06 single point with band energies, 2 runs (56 atoms, 12 k-points, bands at 7 k-points, spin-polarised): 6.1 to 6.4 min each on 32 vCPUs (Intel Xeon)."]}}